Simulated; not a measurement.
{"formula": "KGe2VCl8", "space_group": "P-1", "property": "magnetic ground state among collinear orders", "method": {"name": "r²SCAN+U+rVV10 (U = 1 eV on V)", "program": "dft", "known_error": "On oxides and halides with a U in our tests, it told rightly whether a magnet has a net moment or is an antiferromagnet in 158 of 184, missed measured ordered moments by 0.3 μB on average, and gave an order to 10 of 11 that really have none. Its competing phases and elements may have used any of our builds. Put on one zero, their energies agreed within 0.13 meV per atom in nine of ten, but about one magnetic run in fifty ended in another state."}, "notes": ["The moments are spins alone, and a site's is that within a sphere whose radius is about 0.4 of its atom's shortest bond.", "In our tests on five chlorides and bromides, the gap in r²SCAN with a U was up to 1.5 eV too narrow."], "caution": "Some of these results are doubtful; see the notes after them.", "values": {"magnetic_order": "ferromagnetic", "kind_of_order_is_decided_in_this_method": false, "net_moment_μB_per_formula_unit": 2.0, "magnetisation_T": 0.077, "site_moments_μB": {"V": 1.74}, "list_of_orders": [{"order": "spins opposed in all of the V–V pairs at 6.40 Å, all at 6.55 Å and none at 8.07 Å", "energy_meV_per_magnetic_atom": -0.2}, {"order": "spins opposed in all of the V–V pairs at 6.40 Å, all at 6.55 Å and all at 8.07 Å", "energy_meV_per_magnetic_atom": -0.2}, {"order": "parallel spins", "energy_meV_per_magnetic_atom": 0}, {"order": "spins opposed in none of the V–V pairs at 6.40 Å, none at 6.55 Å and all at 8.07 Å", "energy_meV_per_magnetic_atom": 0.0}]}, "structure": {"cell": {"a": 6.398, "b": 6.88, "c": 8.07, "alpha": 90.82, "beta": 90.56, "gamma": 121.03}, "sites": [["K", "1a", 0, 0, 0], ["Ge", "2i", 0.3302, 0.6652, 0.6662], ["V", "1b", 0, 0, 0.5], ["Cl", "2i", 0.0624, 0.7616, 0.319], ["Cl", "2i", 0.263, 0.325, 0.3296], ["Cl", "2i", 0.3401, 0.6819, 0.9442], ["Cl", "2i", 0.3337, 0.0682, 0.6685]], "relaxed_in": "r²SCAN+U+rVV10 (U = 1 eV on V)", "starting_structure": "a calculated one from the Alexandria database"}, "ground_state": {"method": "r²SCAN+U+rVV10", "program": "dft", "energy_above_hull_meV_per_atom": 57}, "notes_on_the_results": {"notes": ["By their coarse meshes of k-points, the list's energies can be several meV off.", "The crystal's relaxation moved far from the starting structure.", "The crystal's strongest bonds, judged by their lengths, formed layers before its relaxation, and now form a three-dimensional network.", "The magnetic order is undecided, since the lowest states are too close to rank with confidence. One of them has opposed spins and no net moment, and the values are for another.", "No state is clearly lower than this one, of those found from 13 collinear starts. The list's distances and energies, per V, are from rougher runs with fewer k-points, on the structure relaxed from parallel spins. With the full k-points, and relaxed only where that promised a gain, the best other state lies 0.2 meV per V lower. That is so slight that parallel spins are shown by convention. The gap depends on the order: in r²SCAN+U+rVV10 and on the same k-points, another state, with opposed spins and no net moment, has a gap that is 0.24 eV wider. The list leaves out further states, from +0.8 up.", "The electrons with a U may settle in several states, and this is the lowest that a search found in this cell."]}}